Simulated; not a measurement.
{"formula": "RbPtPaS3", "space_group": "Cmcm", "property": "orbital make-up of the electronic states", "method": {"name": "r²SCAN+rVV10, with Löwdin's projections of the states", "program": "our DFT code", "known_error": "In our tests on 61 crystals, our DFT code and VASP agreed within 0.05 eV on a centre and 1 point on a share nine times in ten, but another choice of orbitals often changes a share by 10 to 60% of itself, and typically moves a centre by 0.1 eV, or by 0.3 for an early metal's d and 0.7 for a metal's p."}, "notes": ["Our DFT code projects the states on free atoms' orbitals, made orthogonal by Löwdin's method, and our own script averages over energy, so counts and shares are approximate.", "A shell's centre is the mean energy of the middle 80% of its filled states, over all its element's atoms, and its marks are the means around their 10% and 90% points. Its count includes its share of the bonds, so a formally empty shell has one too.", "Energies are from the valence-band top, and states are counted down to −12 eV, or −17 for Rb 4p, Pa 6d and S 3p. A shell may have gaps between its marks, so its centre is a mean and needn't be a level. Weight in a distant band can pull a mark far out, and the centre too.", "In reality the 5f states of Pa are much changed by spin–orbit coupling and by correlation, which are left out, so their figures are only a rough guide.", "The shares of the highest filled and the lowest empty state are means over any states that are degenerate with them. Those within 0.3 eV can differ, since a flatter band nearby can outweigh that state.", "The rest of the states lies in shells that aren't named, such as most elements' outer s, or in no orbital, as between the atoms. Most metals' empty p shells aren't projected on, so their neighbours' counts and shares take in part of that weight.", "The d shell of Pa is wide enough to take in part of the neighbours' states, so its weight in the filled states can be too high.", "These states are calculated without spin–orbit coupling, which would split Pt 5d and Rb 4p, and could mix or swap the make-up of the band edges.", "The remaining notes are on the crystal's structure and ground state.", "Few compounds of Pa have been made, so a missing competing phase is likelier than usual.", "The ground state's two gaps alone don't show whether spin–orbit coupling has inverted the bands.", "With spin–orbit coupling a gap in r²SCAN+rVV10 is usually too narrow, unless the bands are inverted, so it needn't be nearer the real one than the gap without."], "caution": "The crystal's structure or ground state is in some doubt; see the notes after the results.", "values": {"filled_shells": {"Rb 4p": {"electrons_per_atom": 6.0, "centre_eV": -11.43, "lower_mark_eV": -11.6, "upper_mark_eV": -11.3}, "Pt 5d": {"electrons_per_atom": 8.8, "centre_eV": -3.08, "lower_mark_eV": -5.4, "upper_mark_eV": -0.8}, "Pa 6d": {"electrons_per_atom": 2.9, "centre_eV": null, "lower_mark_eV": null, "upper_mark_eV": -1.5}, "Pa 5f": {"electrons_per_atom": 1.7, "centre_eV": -1.91, "lower_mark_eV": -4.6, "upper_mark_eV": -0.5}, "S 3p": {"electrons_per_atom": 4.5, "centre_eV": -3.86, "lower_mark_eV": -5.8, "upper_mark_eV": -1.4}}, "shares_within_0.3_eV_of_the_valence_band_top_percent": {"Pt 5d": 45, "S 3p": 26, "Pa 5f": 18, "Pa 6d": 7, "the rest": 3}, "shares_within_0.3_eV_of_the_conduction_band_bottom_percent": {"Pa 5f": 90, "Pa 6d": 4, "S 3p": 2, "Pt 5d": 2, "the rest": 3}, "shares_of_the_highest_filled_state_percent": {"Pt 5d": 39, "Pa 5f": 36, "S 3p": 23, "the rest": 2}, "shares_of_the_lowest_empty_state_percent": {"Pa 5f": 96, "S 3p": 1, "the rest": 2}}, "structure": {"cell": {"a": 3.969, "b": 14.463, "c": 10.084}, "sites": [["Rb", "4c", 0, 0.2545, 0.25], ["Pt", "4c", 0, 0.5325, 0.25], ["Pa", "4a", 0, 0, 0], ["S", "4c", 0, 0.9359, 0.25], ["S", "8f", 0, 0.3762, 0.5501]], "relaxed_in": "r²SCAN+rVV10", "starting_structure": "a calculated one from the Alexandria database"}, "ground_state": {"method": "r²SCAN+rVV10", "program": "our DFT code", "energy_above_hull_meV_per_atom": 10, "magnetic_order": "none"}, "notes_on_the_results": {"notes": ["Part of Pa 6d lies far down, among the s bands, which pull its lower mark down to −13.6 eV, and can pull its centre too, which comes out at −5.12 eV, so neither is given as a value.", "The highest energy at which Rb 4p holds most of the states is −11.27 eV, and the next band begins 4.35 eV above that.", "The remaining notes are on the crystal's structure and ground state.", "At its size, the gap in r²SCAN+rVV10 is typically 20 to 40% too narrow, by our tests, and can be under half the real one."]}, "run_times": {"this_property": ["Our DFT code, r²SCAN+rVV10 single point with density of states (12 atoms, 192 k-points, 1,350-point k-mesh for the density of states): 63 s on 16 vCPUs (Intel Xeon)."]}}